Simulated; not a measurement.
{"subject": "A step of wet etching: the Si–O bond of Si(C₃H₇)(OH)₂–OSiH₃, attacked in water by water, helped by H₃PO₄, with 3 further water molecules", "context": "The cluster is a free molecule that stands for one site of a low-k film or a silane's monolayer, with no lattice to hold it. The etchant is met in hot phosphoric acid. Clusters and etchants are crossed systematically, so this needn't be a workable etch, and one step's rate isn't a film's etch rate.", "cluster_smiles": "CCC[Si:1](O)(O)[O:2][SiH3]", "etchant_smiles": "[OH2:3].OP(O)(O)=O", "numbered_atoms": "1 is the centre, 2 leaves it, and 3 or an atom like it attacks. Protons on N, O, S and halogens are free to move, so the names are of the starting forms.", "total_charge": 0, "method": {"search": "A learned potential (OrbMol-v2), with a correction for the solvent that we fitted to DFT, searched at random for the complexes, intermediates and saddles, with protons passing directly or by way of the other molecules. It kept only paths on which the named etchant breaks the named bond, though a water may bind the centre too, and which leave the cluster's other bonds whole. So an attack by another of the molecules, on another bond or on a capping group may be faster. Most of that search ran on a quicker network that we taught to copy the potential, which then refined the lowest. All structures are closed shells, so no path by way of radicals, or of the solid's own electrons and holes, was searched.", "structures_and_vibrations": "B3LYP-D4 in PySCF, in a C-PCM continuum of water with SMD's radii (but at least 2 Å for metals), then converged the lowest candidates, followed each saddle downhill to both its ends by relaxations in short steps, and gave the vibrations, by differences of its forces. Its basis is def2-SVP on H to F, and def2-TZVP on heavier atoms without the main groups' f functions, with diffuse functions on N, chalcogens and halogens. Every structure, vibration and energy here is from DFT or beyond. ", "energies": "Final energies are single points by PySCF, in the def2-TZVPD basis with density fitting, in SMD's continuum of water at 25 °C, with SMD18's radii for Br and I and at least 2 Å for each metal. Elements past Kr have def2's scalar-relativistic core potentials, and there is no other relativity, no spin–orbit coupling and no counterpoise correction. The second continuum is C-PCM, with 1.2 times the van der Waals radii (1.32 Å for H, and at least 2.4 Å for metals) and no surface tensions. The values in a vacuum are on the same structures. There most ions with two or more negative charges don't bind their last electrons, which only the basis holds in. CCSD(T) is a composite estimate of its basis limit in a vacuum, with ωB97M-V's solvation energy added: Hartree–Fock in quadruple zeta, MP2's correlation extrapolated from triple and quadruple zeta (both by PySCF), and Psi4's DLPNO-CCSD(T) less its local MP2 in triple zeta, with its normal cut-offs, but for a tight one on pairs and looser ones on triples. The bases are jun-cc-pV(n+d)Z for H, B to F and Al to Cl, cc-pwCVnZ for the d block, and aug-cc-pwCVnZ less its highest diffuse shell for the heavier p block, with core potentials from Cu on. The d block's outer cores and the heavier p block's d shells are correlated, and other cores are frozen. On 14 small reactions of ours, the local approximation was 0.014 eV (0.6% of their mean size) from canonical CCSD(T) on average, and at most 0.04 eV (3%), and bound every complex a little too weakly.", "charges_and_bond_orders": "Charges, Wiberg's bond orders (both in intrinsic atomic orbitals) and frontier levels are ωB97M-V's in SMD. Atoms are numbered by their lines in that point's own structure, and angles are in degrees.", "free_energies": "A free energy adds to each method's energy the zero-point and thermal terms of a rigid rotor and harmonic oscillator, with Grimme's free-rotor entropy for soft modes, at 1 mol/L. Each state is the lowest arrangement that was found for it, with no symmetry number or entropy of conformers, so values are for one bond. Changes of conformer and of hydrogen bonds, the moves of protons away from an intermediate's centre or within the reactants' and products' complexes, and a metal's uptake of water are all taken to be fast.", "barriers_and_rates": "The barrier is the largest rise in free energy along the path, from the separate reactants, their complex, or any intermediate that is reached before that rise's top. B3LYP-D4, with estimated thermal terms, judges which minima off the path are so reached. But where such a minimum seemed deep enough to raise the barrier, and its way in lay within about 30 kJ/mol of that top, ωB97M-V at 25 °C settles it for all methods. Every method's barrier is along the path that is lowest by ωB97M-V, which needn't be its own lowest. Rates are Eyring's, with no tunnelling or recrossing. The continuum is that of pure water at 25 °C at every temperature, which is a rough stand-in for a hot or concentrated bath, and its own entropy is counted in the energy. Bringing molecules together costs a gas's entropy here, so a barrier from the separate reactants probably grows too fast with temperature, by roughly 15 kJ/mol in 100 K, and these rates give no reliable activation energy."}, "known_errors": "These calculations missed their check against measurements, in every method. On 31 measured rates of molecules in water, ωB97M-V's barriers are 13 kJ/mol (17%) off on average, which is over a hundredfold in rate. It orders 49 of 53 clearly different pairs of molecules' rates rightly, but its differences are about as far off as the measured ones are large. Against 19 etch rates of Si, Ge and their compounds, each taken as one site's barrier, it's 27 kJ/mol (30%) off, and orders only 16 of 21 clear pairs rightly, so it doesn't predict selectivities. Its 22 activation energies are 30 kJ/mol (51%) too low on average. No molecule tested an oxidation, fluoride's attack on Si, or any bond of Si or Ge but Si–O, and nothing tested HfO₂, ZrO₂, a low-k film or any III–V compound but AlN. For Si–O bonds, ωB97M-V's barriers are 13 kJ/mol (19%) too high on average for four methylsiloxanes with H₃O⁺ and OH⁻, but 30 (30%) too low against six etch rates of silica. Water's own path also runs in such a bath, so a barrier above water's doesn't mean that this etchant slows the step. In our own tests, three new searches in place of the one, with an earlier and less thorough way of following them up, moved 102 barriers by 4 kJ/mol (6%) on average, 13 of them by over 10, and by at most 26. Converging and vibrating the structures again in a triple-zeta basis on every atom moved 21 smaller cases' barriers by 1.2 kJ/mol (1.4%) on average, and by at most 4. The forces leave out the grid's response. Adding it, on a finer grid, moved 34 structures' free energies by 0.3 kJ/mol on average (0.4% of a typical barrier), and by at most 3.", "separate_reactants": {"about": "The zero of every level is the cluster alone at 1 mol/L, and the etchant together with its waters at 1 mol/L, each in the continuum.", "cluster": {"centre": "Si4", "centre's_charge": 1.85, "centre's_neighbours": [{"atoms": "Si4–O7", "group": "O(Si), which leaves", "length_ang": 1.634, "bond_order": 0.72, "charge": -1.02, "hydrogen_bonds_accepted": 0}, {"atoms": "Si4–C3", "group": "CH₂(C)", "length_ang": 1.847, "bond_order": 0.78, "charge": -0.75, "angle_from_the_leaving_atom": 112}, {"atoms": "Si4–O5", "group": "OH", "length_ang": 1.654, "bond_order": 0.74, "charge": -0.92, "hydrogen_bonds_accepted": 0, "angle_from_the_leaving_atom": 104}, {"atoms": "Si4–O6", "group": "OH", "length_ang": 1.647, "bond_order": 0.76, "charge": -0.91, "hydrogen_bonds_accepted": 0, "angle_from_the_leaving_atom": 109}], "highest_filled_eV": -10.518, "lowest_empty_eV": 0.774}, "etchant_with_its_waters": {"molecules": "H₃PO₄ + 4 H₂O", "highest_filled_eV": -11.133}}, "mechanism": "associative: the centre takes a new group, and the bond breaks afterwards", "lowest_path_found": [{"point": "the reactants' complex", "molecules": "Si₂C₃H₁₂O₃ + H₃PO₄ + 4 H₂O", "free_energy_at_25_C_kJ_per_mol": {"ωB97M-V": 31.8, "PBE0-D3(BJ)": 24.5, "r²SCAN-D4": 25.8, "LC-ωPBE-D3(BJ)": 29.4, "ωB97M-V in C-PCM": 34.7}, "energy_without_thermal_terms_by_ωB97M-V_kJ_per_mol": -38.3, "centre": "Si4", "centre's_charge": 1.83, "centre's_neighbours": [{"atoms": "Si4–O7", "group": "O(Si), which leaves", "length_ang": 1.651, "bond_order": 0.7, "charge": -1.0, "hydrogen_bonds_accepted": 1}, {"atoms": "Si4–C3", "group": "CH₂(C)", "length_ang": 1.851, "bond_order": 0.8, "charge": -0.75, "angle_from_the_leaving_atom": 111}, {"atoms": "Si4–O5", "group": "OH", "length_ang": 1.638, "bond_order": 0.75, "charge": -0.88, "hydrogen_bonds_accepted": 1, "angle_from_the_leaving_atom": 105}, {"atoms": "Si4–O6", "group": "OH", "length_ang": 1.653, "bond_order": 0.73, "charge": -0.87, "hydrogen_bonds_accepted": 1, "angle_from_the_leaving_atom": 108}]}, {"point": "saddle 1", "what": "Between the two ends of its descents, Si4–O15 forms.", "unstable_mode_per_cm": "65i", "that_mode_mostly_changes": ["Si4–O15"], "free_energy_at_25_C_kJ_per_mol": {"ωB97M-V": 84.0, "PBE0-D3(BJ)": 87.7, "r²SCAN-D4": 85.1, "LC-ωPBE-D3(BJ)": 86.4, "ωB97M-V in C-PCM": 88.6}, "energy_without_thermal_terms_by_ωB97M-V_kJ_per_mol": 8.1, "centre": "Si4", "centre's_charge": 1.75, "centre's_neighbours": [{"atoms": "Si4–O7", "group": "O(Si), which leaves", "length_ang": 1.733, "bond_order": 0.59, "charge": -1.0, "hydrogen_bonds_accepted": 1}, {"atoms": "Si4–C3", "group": "CH₂(C)", "length_ang": 1.862, "bond_order": 0.81, "charge": -0.7, "angle_from_the_leaving_atom": 101}, {"atoms": "Si4–O5", "group": "OH", "length_ang": 1.688, "bond_order": 0.68, "charge": -0.85, "hydrogen_bonds_accepted": 1, "angle_from_the_leaving_atom": 93}, {"atoms": "Si4–O6", "group": "OH", "length_ang": 1.661, "bond_order": 0.74, "charge": -0.86, "hydrogen_bonds_accepted": 1, "angle_from_the_leaving_atom": 95}, {"atoms": "Si4–O15", "group": "OH₂", "length_ang": 2.202, "bond_order": 0.25, "charge": -0.73, "hydrogen_bonds_accepted": 0, "angle_from_the_leaving_atom": 170}]}, {"point": "intermediate 1", "what": "an adduct", "molecules": "Si₂C₃H₁₄O₄ + H₂PO₄⁻ + H₃O⁺ + 2 H₂O", "free_energy_at_25_C_kJ_per_mol": {"ωB97M-V": 79.7, "PBE0-D3(BJ)": 75.4, "r²SCAN-D4": 71.0, "LC-ωPBE-D3(BJ)": 80.4, "ωB97M-V in C-PCM": 82.1}, "energy_without_thermal_terms_by_ωB97M-V_kJ_per_mol": 1.5, "centre": "Si4", "centre's_charge": 1.78, "centre's_neighbours": [{"atoms": "Si4–O7", "group": "O(Si), which leaves", "length_ang": 1.726, "bond_order": 0.6, "charge": -1.03, "hydrogen_bonds_accepted": 0}, {"atoms": "Si4–C3", "group": "CH₂(C)", "length_ang": 1.873, "bond_order": 0.77, "charge": -0.72, "angle_from_the_leaving_atom": 99}, {"atoms": "Si4–O5", "group": "OH₂", "length_ang": 2.01, "bond_order": 0.34, "charge": -0.72, "hydrogen_bonds_accepted": 0, "angle_from_the_leaving_atom": 173}, {"atoms": "Si4–O6", "group": "OH", "length_ang": 1.689, "bond_order": 0.69, "charge": -0.85, "hydrogen_bonds_accepted": 1, "angle_from_the_leaving_atom": 94}, {"atoms": "Si4–O15", "group": "OH", "length_ang": 1.698, "bond_order": 0.66, "charge": -0.84, "hydrogen_bonds_accepted": 1, "angle_from_the_leaving_atom": 92}]}, {"point": "saddle 2", "what": "Between the two ends of its descents, Si4–O7 breaks, H33 moves from O12 to O7 and H36 moves from O15 to O16.", "unstable_mode_per_cm": "275i", "that_mode_mostly_changes": ["O12–H33", "O7–H33"], "free_energy_at_25_C_kJ_per_mol": {"ωB97M-V": 92.6, "PBE0-D3(BJ)": 91.4, "r²SCAN-D4": 86.5, "LC-ωPBE-D3(BJ)": 90.0, "ωB97M-V in C-PCM": 93.7}, "energy_without_thermal_terms_by_ωB97M-V_kJ_per_mol": 28.1, "centre": "Si4", "centre's_charge": 1.76, "centre's_neighbours": [{"atoms": "Si4–O7", "group": "OH(Si), which leaves", "length_ang": 1.925, "bond_order": 0.4, "charge": -0.89, "hydrogen_bonds_accepted": 0}, {"atoms": "Si4–C3", "group": "CH₂(C)", "length_ang": 1.864, "bond_order": 0.79, "charge": -0.71, "angle_from_the_leaving_atom": 94}, {"atoms": "Si4–O5", "group": "OH", "length_ang": 1.662, "bond_order": 0.75, "charge": -0.9, "hydrogen_bonds_accepted": 0, "angle_from_the_leaving_atom": 89}, {"atoms": "Si4–O6", "group": "OH", "length_ang": 1.669, "bond_order": 0.72, "charge": -0.87, "hydrogen_bonds_accepted": 1, "angle_from_the_leaving_atom": 88}, {"atoms": "Si4–O15", "group": "OH₂", "length_ang": 1.89, "bond_order": 0.42, "charge": -0.71, "hydrogen_bonds_accepted": 0, "angle_from_the_leaving_atom": 173}], "other_changing_bonds": [{"atoms": "O7–H33", "length_ang": 1.136, "bond_order": 0.48}, {"atoms": "O12–H33", "length_ang": 1.29, "bond_order": 0.34}], "other_imaginary_modes_counted_as_real_per_cm": ["67i"]}, {"point": "the products' complex", "molecules": "SiC₃H₁₀O₃ + H₃PO₄ + SiH₄O + 3 H₂O", "free_energy_at_25_C_kJ_per_mol": {"ωB97M-V": 31.5, "PBE0-D3(BJ)": 24.0, "r²SCAN-D4": 21.5, "LC-ωPBE-D3(BJ)": 31.0, "ωB97M-V in C-PCM": 28.9}, "energy_without_thermal_terms_by_ωB97M-V_kJ_per_mol": -31.8, "centre": "Si4", "centre's_charge": 1.82, "centre's_neighbours": [{"atoms": "Si4–O7", "group": "OH(Si), which leaves", "length_ang": 3.755, "bond_order": 0, "charge": -0.9, "hydrogen_bonds_accepted": 1}, {"atoms": "Si4–C3", "group": "CH₂(C)", "length_ang": 1.851, "bond_order": 0.8, "charge": -0.74}, {"atoms": "Si4–O5", "group": "OH", "length_ang": 1.637, "bond_order": 0.8, "charge": -0.92, "hydrogen_bonds_accepted": 0}, {"atoms": "Si4–O6", "group": "OH", "length_ang": 1.664, "bond_order": 0.71, "charge": -0.88, "hydrogen_bonds_accepted": 1}, {"atoms": "Si4–O16", "group": "OH", "length_ang": 1.658, "bond_order": 0.71, "charge": -0.88, "hydrogen_bonds_accepted": 1}], "imaginary_modes_counted_as_real_per_cm": ["92i"]}], "barrier": {"at_25_C_kJ_per_mol": {"ωB97M-V": 92.6, "PBE0-D3(BJ)": 91.4, "r²SCAN-D4": 86.5, "LC-ωPBE-D3(BJ)": 90.0, "ωB97M-V in C-PCM": 93.7}, "range_over_the_methods_kJ_per_mol": 7.2, "that_range_as_percent_of_ωB97M-V's_barrier": 8, "by_ωB97M-V_it_runs": "from the separate reactants to saddle 2", "its_parts_by_ωB97M-V_kJ_per_mol": {"energy_in_a_vacuum": -3.3, "the_continuum": 31.4, "zero_point_energy": 4.7, "thermal_enthalpy": -2.3, "minus_T_times_entropy": 62.0}, "the_same_rise_by_the_structures'_B3LYP-D4_kJ_per_mol": 94.6}, "rates": [{"celsius": 25, "barrier_by_ωB97M-V_kJ_per_mol": 92.6, "log10_of_the_rate_per_second_with_1_mol_per_L_of_etchant": {"ωB97M-V": -3.4, "PBE0-D3(BJ)": -3.2, "r²SCAN-D4": -2.4, "LC-ωPBE-D3(BJ)": -3.0, "ωB97M-V in C-PCM": -3.6}, "log10_of_the_dilute_rate_constant_from_the_separate_reactants_by_ωB97M-V_L_per_mol_s": -3.4}, {"celsius": 80, "barrier_by_ωB97M-V_kJ_per_mol": 104.3, "log10_of_the_rate_per_second_with_1_mol_per_L_of_etchant": {"ωB97M-V": -2.6, "PBE0-D3(BJ)": -2.4, "r²SCAN-D4": -1.7, "LC-ωPBE-D3(BJ)": -2.2, "ωB97M-V in C-PCM": -2.7}}, {"celsius": 160, "barrier_by_ωB97M-V_kJ_per_mol": 121.3, "log10_of_the_rate_per_second_with_1_mol_per_L_of_etchant": {"ωB97M-V": -1.7, "PBE0-D3(BJ)": -1.5, "r²SCAN-D4": -0.9, "LC-ωPBE-D3(BJ)": -1.4, "ωB97M-V in C-PCM": -1.8}}], "another_path": {"mechanism": "direct: no adduct of the new group was found to lie on the path", "points": ["the reactants' complex", {"point": "saddle 3", "what": "Between the two ends of its descents, Si4–O15 forms, Si4–O7 breaks, H33 moves from O12 to O7, H35 moves from O15 to O16 and H37 moves from O16 to O17.", "unstable_mode_per_cm": "604i", "that_mode_mostly_changes": ["O15–H35", "O16–H35"], "free_energy_at_25_C_kJ_per_mol": {"ωB97M-V": 100.8, "PBE0-D3(BJ)": 96.0, "r²SCAN-D4": 89.7, "LC-ωPBE-D3(BJ)": 98.7, "ωB97M-V in C-PCM": 107.8}, "energy_without_thermal_terms_by_ωB97M-V_kJ_per_mol": 31.8, "centre": "Si4", "centre's_charge": 1.77, "centre's_neighbours": [{"atoms": "Si4–O7", "group": "OH(Si), which leaves", "length_ang": 2.137, "bond_order": 0.27, "charge": -0.85, "hydrogen_bonds_accepted": 0}, {"atoms": "Si4–C3", "group": "CH₂(C)", "length_ang": 1.858, "bond_order": 0.8, "charge": -0.71, "angle_from_the_leaving_atom": 89}, {"atoms": "Si4–O5", "group": "OH", "length_ang": 1.647, "bond_order": 0.77, "charge": -0.88, "hydrogen_bonds_accepted": 1, "angle_from_the_leaving_atom": 87}, {"atoms": "Si4–O6", "group": "OH", "length_ang": 1.676, "bond_order": 0.7, "charge": -0.86, "hydrogen_bonds_accepted": 1, "angle_from_the_leaving_atom": 81}, {"atoms": "Si4–O15", "group": "OH", "length_ang": 1.794, "bond_order": 0.52, "charge": -0.77, "hydrogen_bonds_accepted": 1, "angle_from_the_leaving_atom": 171}], "other_changing_bonds": [{"atoms": "O7–H33", "length_ang": 1.022, "bond_order": 0.66}, {"atoms": "O12–H33", "length_ang": 1.551, "bond_order": 0.17}, {"atoms": "O15–H35", "length_ang": 1.211, "bond_order": 0.42}, {"atoms": "O16–H35", "length_ang": 1.209, "bond_order": 0.42}, {"atoms": "O16–H37", "length_ang": 1.024, "bond_order": 0.66}, {"atoms": "O17–H37", "length_ang": 1.572, "bond_order": 0.17}]}, "the products' complex"], "barrier_at_25_C_kJ_per_mol": {"ωB97M-V": 100.8, "PBE0-D3(BJ)": 96.0, "r²SCAN-D4": 89.7, "LC-ωPBE-D3(BJ)": 98.7, "ωB97M-V in C-PCM": 107.8}}, "net_reaction": {"about": "That bond's reaction with the neutral reagent, between separate molecules in the continuum with no explicit water, each at 1 mol/L but for water, which is pure. Against eight measured equilibria, ωB97M-V's net reactions are 28 kJ/mol (109%) too favourable for the four in which HF replaces a borate's OH, and 6 (47%) off on average for the rest.", "smiles": "CCC[Si](O)(O)O[SiH3] + O >> CCC[Si](O)(O)O + O[SiH3]", "free_energy_at_25_C_kJ_per_mol": {"ωB97M-V": 6.8, "PBE0-D3(BJ)": 7.2, "r²SCAN-D4": 5.8, "LC-ωPBE-D3(BJ)": 9.1, "CCSD(T)": 8.6, "ωB97M-V in C-PCM": 7.3}, "energy_without_thermal_terms_by_ωB97M-V_kJ_per_mol": 20.9}, "other_saddles_or_held_points": {"about": "These are the structures' own B3LYP-D4 energies, with no thermal terms, above the reactants' complex. None is on the paths above.", "list": [{"between": ["the reactants' complex", "an adduct"], "is_a_saddle": true, "energy_kJ_per_mol": 86.7, "changing_bonds_ang": ["Si–O 2.02", "O–H 1.15", "O–H 1.26"]}, {"between": ["intermediate 1", "an adduct"], "is_a_saddle": true, "energy_kJ_per_mol": 88.4, "changing_bonds_ang": ["Si–O 1.93", "O–H 1.13", "O–H 1.30"]}, {"between": ["the reactants' complex", "an adduct"], "is_a_saddle": true, "energy_kJ_per_mol": 97.2, "changing_bonds_ang": ["O–H 1.48", "O–H 1.05", "O–H 1.17", "O–H 1.25"]}]}, "starts_in_the_search": 8773, "series": ["Si(OH)₂R–OSiH₃, in which what changes is the group R on the centre", "Si(C₃H₇)(OH)₂–OSiH₃ with each etchant"], "structures_ang": {"the separate cluster": ["C 0.090 0.060 -2.946", "C -0.041 0.331 -1.447", "C -0.519 -0.899 -0.654", "Si -0.682 -0.626 1.166", "O -1.780 0.548 1.556", "O -1.095 -2.072 1.836", "O 0.709 -0.097 1.840", "Si 1.762 1.129 2.139", "H 0.811 -0.753 -3.139", "H -0.878 -0.246 -3.378", "H 0.435 0.954 -3.489", "H 0.933 0.670 -1.053", "H -0.740 1.170 -1.286", "H 0.175 -1.744 -0.810", "H -1.499 -1.239 -1.038", "H -2.683 0.461 1.216", "H -1.249 -2.122 2.792", "H 2.982 0.935 1.318", "H 1.143 2.434 1.801", "H 2.125 1.107 3.575"], "the reactants' complex": ["C 2.116 2.364 2.714", "C 2.773 2.314 1.334", "C 2.636 0.960 0.611", "Si 0.922 0.305 0.370", "O 0.823 -0.820 -0.816", "O 0.292 -0.418 1.717", "O -0.112 1.504 -0.100", "Si -0.158 2.891 -1.016", "O -0.536 -3.037 1.660", "O -1.876 -2.372 -2.446", "P -1.886 -1.016 -3.233", "O -2.984 -0.085 -2.582", "O -0.484 -0.332 -3.002", "O -2.157 -1.190 -4.676", "O 1.190 -3.388 -0.421", "O -2.725 0.435 -0.006", "O -2.609 -2.335 -0.005", "H 2.481 1.547 3.360", "H 1.018 2.274 2.648", "H 2.330 3.317 3.223", "H 3.845 2.552 1.433", "H 2.351 3.115 0.702", "H 3.205 0.181 1.152", "H 3.096 1.024 -0.391", "H 1.006 -1.800 -0.677", "H 0.377 0.020 2.578", "H -0.162 4.063 -0.112", "H 1.026 2.938 -1.905", "H -1.403 2.864 -1.814", "H -0.629 -3.485 2.514", "H -0.227 -2.121 1.853", "H -1.861 0.879 0.119", "H -2.881 0.142 -1.607", "H -0.007 -0.543 -2.137", "H 0.772 -3.887 -1.140", "H 0.577 -3.475 0.348", "H -3.390 1.007 0.409", "H -2.691 -1.372 0.171", "H -2.144 -2.363 -1.447", "H -1.913 -2.654 0.616"], "saddle 1": ["C 1.590 -3.256 0.360", "C 0.227 -3.014 1.012", "C -0.647 -1.976 0.278", "Si -0.093 -0.208 0.455", "O 1.511 0.217 0.770", "O -0.999 0.999 -0.237", "O -0.600 0.149 2.073", "Si -1.894 -0.271 3.008", "O -0.880 -1.300 -3.541", "O 1.807 2.834 0.627", "P 0.653 3.491 1.495", "O -0.666 3.416 0.641", "O 0.455 2.550 2.749", "O 0.981 4.872 1.886", "O 0.826 -0.418 -1.535", "O 1.706 2.100 -2.227", "O -1.705 1.243 -2.799", "H 1.474 -3.572 -0.690", "H 2.145 -4.046 0.891", "H 2.213 -2.348 0.365", "H -0.325 -3.968 1.053", "H 0.370 -2.707 2.063", "H -0.743 -2.252 -0.783", "H -1.674 -2.013 0.687", "H 1.764 0.075 1.696", "H -1.162 1.052 -1.220", "H -1.946 0.677 4.146", "H -1.740 -1.653 3.522", "H -3.156 -0.185 2.232", "H -0.519 -1.527 -4.413", "H -1.473 -2.033 -3.309", "H 1.813 1.827 0.646", "H -0.877 2.492 0.275", "H 0.070 1.644 2.566", "H 0.244 -0.765 -2.249", "H 1.158 0.458 -1.854", "H 1.047 2.556 -2.771", "H 1.698 2.577 -1.376", "H -1.182 1.901 -3.283", "H -1.471 0.380 -3.207"], "intermediate 1": ["C -2.064 -3.668 1.559", "C -1.405 -2.656 0.621", "C -0.143 -2.011 1.224", "Si 0.738 -0.868 0.030", "O -0.210 0.662 0.927", "O 2.111 -0.005 0.503", "O 1.627 -2.046 -0.864", "Si 2.176 -3.578 -0.821", "O -1.970 3.250 -0.580", "O 0.429 3.279 0.618", "P 1.688 3.479 -0.186", "O 2.842 2.546 0.388", "O 2.232 4.944 0.141", "O 1.554 3.292 -1.681", "O -0.097 -0.341 -1.352", "O -2.848 0.896 0.536", "O -0.501 1.999 -2.326", "H -2.358 -3.193 2.510", "H -2.969 -4.109 1.108", "H -1.371 -4.492 1.801", "H -1.152 -3.153 -0.331", "H -2.132 -1.868 0.363", "H 0.564 -2.808 1.518", "H -0.408 -1.485 2.155", "H -1.202 0.660 0.829", "H 2.921 -0.454 0.215", "H 2.960 -3.842 -2.055", "H 1.062 -4.560 -0.753", "H 3.060 -3.807 0.355", "H -2.370 4.109 -0.785", "H -1.136 3.430 -0.068", "H 0.066 1.607 0.784", "H 2.568 1.582 0.444", "H 2.949 5.252 -0.439", "H -0.369 1.069 -1.918", "H 0.098 -0.910 -2.114", "H -2.749 1.808 0.178", "H -3.370 0.992 1.346", "H 0.379 2.531 -2.119", "H -1.201 2.467 -1.762"], "saddle 2": ["C -3.133 -3.225 -0.559", "C -1.847 -2.594 -0.025", "C -1.740 -1.092 -0.346", "Si -0.156 -0.326 0.269", "O 0.956 -1.165 1.175", "O 0.127 1.279 -0.093", "O 0.832 -0.804 -1.312", "Si 0.389 -1.242 -2.868", "O 1.461 2.823 1.724", "O 4.401 1.954 -2.161", "P 3.261 1.562 -1.117", "O 3.092 0.044 -1.092", "O 1.947 2.186 -1.766", "O 3.612 2.210 0.183", "O -0.943 0.110 1.932", "O 0.680 1.140 3.697", "O -2.949 1.826 1.831", "H -3.190 -4.297 -0.309", "H -3.192 -3.130 -1.656", "H -4.022 -2.730 -0.135", "H -0.977 -3.128 -0.444", "H -1.789 -2.738 1.067", "H -1.855 -0.934 -1.432", "H -2.590 -0.558 0.111", "H 1.643 -1.629 0.678", "H 0.366 1.886 0.647", "H -0.506 -0.217 -3.452", "H -0.294 -2.552 -2.840", "H 1.645 -1.325 -3.645", "H 2.293 2.663 1.207", "H 1.377 3.785 1.814", "H 4.333 1.509 -3.024", "H 1.901 -0.432 -1.226", "H 1.138 1.893 -1.249", "H -1.721 0.744 1.894", "H -0.319 0.443 2.656", "H 1.396 0.549 3.978", "H 1.097 1.790 3.079", "H -3.817 1.391 1.806", "H -2.904 2.332 1.003"], "the products' complex": ["C -0.530 4.249 1.295", "C -0.053 4.501 -0.137", "C 0.957 3.461 -0.660", "Si 0.378 1.703 -0.733", "O 1.387 0.872 -1.717", "O -1.205 1.593 -1.234", "O 2.030 -1.019 1.257", "Si 3.577 -1.275 0.718", "O -2.374 -5.524 1.586", "O -1.995 -3.014 2.082", "P -1.438 -2.118 0.932", "O -0.052 -2.469 0.478", "O -2.492 -2.236 -0.220", "O -1.526 -0.685 1.563", "O 0.728 -1.739 -2.040", "O 0.318 0.944 0.740", "O -1.883 -0.898 -2.310", "H -1.097 3.308 1.378", "H -1.188 5.062 1.642", "H 0.322 4.184 1.992", "H 0.410 5.501 -0.193", "H -0.926 4.535 -0.812", "H 1.280 3.734 -1.681", "H 1.874 3.477 -0.043", "H 1.222 -0.096 -1.855", "H -1.549 2.297 -1.807", "H 3.591 -1.637 -0.720", "H 4.306 -0.005 0.932", "H 4.228 -2.362 1.491", "H -1.559 -5.970 1.304", "H -2.993 -5.648 0.848", "H -2.130 -3.999 1.862", "H 1.301 -1.653 1.008", "H -2.274 -1.701 -1.078", "H 0.515 -2.105 -1.147", "H 1.319 -2.377 -2.467", "H 1.080 0.345 0.969", "H -0.850 -0.011 1.221", "H -1.736 0.017 -1.978", "H -0.972 -1.239 -2.462"], "saddle 3": ["C -4.252 -1.400 -1.349", "C -3.098 -0.528 -0.855", "C -2.061 -1.319 -0.035", "Si -0.653 -0.277 0.584", "O 0.665 -0.978 1.279", "O -0.535 1.327 0.113", "O 0.339 -0.556 -1.288", "Si 0.202 -1.716 -2.491", "O 2.912 -1.787 0.010", "O 3.841 2.820 -1.620", "P 2.868 1.974 -0.668", "O 2.635 0.594 -1.251", "O 1.502 2.792 -0.770", "O 3.463 2.045 0.703", "O -1.380 0.209 2.151", "O -0.114 1.726 3.546", "O 2.179 0.843 2.776", "H -4.983 -0.811 -1.926", "H -4.784 -1.869 -0.504", "H -3.881 -2.211 -1.999", "H -3.495 0.299 -0.241", "H -2.604 -0.050 -1.717", "H -2.555 -1.765 0.846", "H -1.691 -2.178 -0.618", "H 1.408 -1.354 0.739", "H -1.005 1.950 0.687", "H 1.315 -1.489 -3.438", "H -1.103 -1.555 -3.166", "H 0.297 -3.071 -1.901", "H 3.030 -0.906 -0.421", "H 3.611 -1.845 0.678", "H 3.595 2.803 -2.561", "H 1.221 -0.042 -1.300", "H 0.713 2.253 -0.477", "H -0.780 0.977 2.870", "H -1.771 -0.495 2.692", "H 0.854 1.518 3.284", "H -0.294 2.643 3.280", "H 1.740 0.098 2.307", "H 2.648 1.331 2.051"]}, "run_times": ["search by a learned potential (OrbMol-v2) plus a model of solvation (40 atoms): 1,370 s on 32 vCPUs (AMD EPYC).", "convergence of saddles, with the descents to their ends, by B3LYP-D4 in C-PCM water, in PySCF, 7 runs (40 atoms): 958 to 4,163 s each on 16 vCPUs (AMD EPYC, Intel Xeon).", "relaxation of the lowest candidates by B3LYP-D4 in C-PCM water, in PySCF, 6 runs (40 atoms): 543 to 1,116 s each on 16 vCPUs (AMD EPYC, Intel Xeon).", "vibrations by B3LYP-D4 in C-PCM water, in PySCF, 14 runs (40 atoms): 877 to 1,847 s each on 32 vCPUs (AMD EPYC, Intel Xeon).", "def2-TZVPD single points in PySCF, in four functionals in SMD water, and in ωB97M-V also in C-PCM and a vacuum, 11 runs (40 atoms): 793 to 1,573 s each on 16 vCPUs (AMD EPYC, Intel Xeon).", "search by a learned potential (OrbMol-v2) plus a model of solvation, 4 runs (17 to 20 atoms): 130 to 636 s each on 16 vCPUs (AMD EPYC, Intel Xeon).", "relaxation of the lowest candidates by B3LYP-D4 in C-PCM water, in PySCF, 3 runs (20 atoms): 146 to 182 s each on 8 vCPUs (AMD EPYC).", "vibrations by B3LYP-D4 in C-PCM water, in PySCF, 4 runs (17 to 20 atoms): 109 to 352 s each on 16 vCPUs (AMD EPYC, Intel Xeon).", "def2-TZVPD single points in PySCF, in four functionals in SMD water, and in ωB97M-V also in C-PCM and a vacuum, 6 runs (3 to 20 atoms): 18 to 464 s each on 4 vCPUs (AMD EPYC, Intel Xeon).", "search by a learned potential (OrbMol-v2) plus a model of solvation, 2 runs (3 to 6 atoms): 10 to 18 s each on 4 vCPUs (AMD EPYC).", "relaxation of the lowest candidates by B3LYP-D4 in C-PCM water, in PySCF, 3 runs (3 to 17 atoms): 17 to 205 s each on 4 vCPUs (AMD EPYC).", "vibrations by B3LYP-D4 in C-PCM water, in PySCF, 2 runs (3 to 6 atoms): 7 to 21 s each on 4 vCPUs (AMD EPYC)."]}